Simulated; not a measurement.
{"formula": "Cu3Ga3Te4Se2", "space_group": "C2", "property": "point defect", "of": {"defect": "Se on Te's site", "site": ["Te", "4c", 0.0811, 0.7529, 0.0913]}, "method": {"name": "DD-RSH-CAM supercell at one k-point, with the atoms held where r²SCAN+rVV10 left them after a search in PBEsol, and corrected for its size", "program": "VASP 6.6.1, with our DFT code for the band gap and the permittivities, and pydefect 0.10.1 for the correction"}, "notes": ["Charges from +2 to −2 were calculated, in a supercell of 96 atoms whose images lie 11.7 Å apart. There, at one mean-value k-point, away from Γ, VASP relaxed 17 defect structures with PBEsol, and then, with r²SCAN+rVV10, the best at each charge that the defect held. A relaxation stops, often at its first step in the second functional, once it is predicted to gain under 4 meV more in the first or 8 meV in the second, and that gain is counted. One that runs out of steps may have up to 50 meV left. The size correction (after Kumagai and Oba) uses a static permittivity of 12.6 to 13.5 by axis. Of three sites it is on the one that is lowest at a charge of 0, by 0.00 and 0.08 eV in PBEsol. Its other charges were started only there, and on another site its levels may differ. Of the four sites that Te has, only three were calculated.", "An electron that might trap itself beside it wasn't sought. Only the nearest neighbours are listed, so longer bonds may be left out.", "The remaining notes are on the crystal's structure and ground state.", "r²SCAN+rVV10 puts Cu's and Ag's filled d levels too high, so such a compound's gap is typically 0.6 to 1.1 eV too narrow, and can close.", "With spin–orbit coupling a gap in r²SCAN+rVV10 is usually too narrow, so it needn't be nearer the real one than the gap without."], "caution": "The crystal's structure or ground state is in some doubt; see the notes after the results.", "structure": {"cell": {"a": 35.382, "b": 5.875, "c": 5.86, "beta": 99.27}, "sites": [["Cu", "4c", 0.0363, 0, 0.2854], ["Cu", "4c", 0.1253, 0.5145, 0.3844], ["Cu", "4c", 0.2057, 0.5201, 0.9399], ["Ga", "4c", 0.0385, 0.498, 0.7887], ["Ga", "4c", 0.1246, 0.9961, 0.865], ["Ga", "4c", 0.2066, 0.9907, 0.4686], ["Te", "4c", 0.0812, 0.2501, 0.5629], ["Te", "4c", 0.0811, 0.7529, 0.0913], ["Te", "4c", 0.1663, 0.2633, 0.1652], ["Te", "4c", 0.2499, 0.2538, 0.7637], ["Se", "2a", 0, 0.2501, 0], ["Se", "2b", 0, 0.7478, 0.5], ["Se", "4c", 0.1649, 0.7494, 0.6637]], "relaxed_in": "r²SCAN+rVV10", "starting_structure": "a calculated one from the Materials Project"}, "values": {"host_band_gap_eV": 1.67, "stable_charges": [0], "transition_levels": []}, "ground_state": {"method": "r²SCAN+rVV10", "program": "our DFT code", "energy_above_hull_meV_per_atom": 17, "magnetic_order": "none"}, "notes_on_the_results": {"notes": ["VASP then ran DD-RSH-CAM on one of the defect's structures and on the perfect cell, with the atoms held. Those are the states that were stable in r²SCAN or might become so, and the hybrid hasn't tested any other charge. The valence-band top is the perfect cell's highest level, moved by r²SCAN's step from its k-point to the true top, and the gap of 1.7 eV is DD-RSH-CAM's by our DFT code. These values leave out spin–orbit coupling, which narrows the ground state's gap by 0.13 eV. DD-RSH-CAM's share of exact exchange falls from 100% at short range to 9% at long range, which is the inverse of the crystal's electronic permittivity, and is half way between at 0.4 Å. In our tests DD-RSH-CAM gives Cu₂O its measured gap, but makes those of CuCl, CuBr and CuI 0.5 to 0.8 eV too wide.", "The defect is neutral at every Fermi level, with no level found in the gap. No positive state was found to be stable in the gap. No negative state was found to be stable in the gap.", "Counting from the valence-band top, the study from r²SCAN+rVV10's energies, in HSE06's gap of 1.3 eV, has no level in the gap.", "At a charge of 0, it has 2 Cu at 2.42 Å and 2 Ga at 2.46 Å, where Te had 2 Cu at 2.55 Å and 2 Ga at 2.61 Å.", "The remaining notes are on the crystal's structure and ground state.", "The ground state's band edges weren't searched for again with spin–orbit coupling, so its gap with that may be too wide."], "on_the_method": {"known_error": "This sort of defect wasn't checked systematically, but donors' levels deeper than 0.1 eV were 0.4 eV from measured ones on average, and anion vacancies' 0.2 eV."}}, "run_times": {"this_property": ["Our DFT code, r²SCAN DFPT permittivity and Born charges with their ground state (24 atoms, 80 k-points, further k-points of its own for the field's response): 5.4 min on 16 vCPUs (AMD EPYC).", "Our DFT code, RPA@r²SCAN dielectric matrix at one q-point with its ground state (24 atoms, 4 k-points, 2,507 empty bands, 100 eV screening cutoff): 5.2 min on 16 vCPUs (Intel Xeon).", "Our DFT code, DD-RSH-CAM single point (24 atoms, 25 k-points): 5.4 min on 32 vCPUs (Intel Xeon).", "Our DFT code, DD-RSH-CAM's screened stand-in single point with band energies (24 atoms, 25 k-points, bands at 1 k-point): 6.2 min on 32 vCPUs (Intel Xeon).", "Our DFT code, r²SCAN single point (24 atoms, 20 k-points): 29 s on 4 vCPUs (AMD EPYC 9R45).", "Our DFT code, r²SCAN single point (24 atoms, 80 k-points): 26 s on 16 vCPUs (AMD EPYC).", "Our DFT code, r²SCAN single point with band energies, 3 runs (24 atoms): from 54 s (35 k-points, bands at 4 k-points) to 5.1 min (42 k-points, bands at 62 k-points) on 4 vCPUs (Intel Xeon), summing to 7.1 min.", "Our DFT code, HSE06 single point with band energies (24 atoms, 25 k-points, bands at 1 k-point): 7.7 min on 32 vCPUs (Intel Xeon).", "Our DFT code, r²SCAN DFPT Γ-point phonons, permittivity and Born charges with their ground state (24 atoms, 80 k-points, further k-points of its own for the field's response): 12 min on 16 vCPUs (AMD EPYC).", "pydefect, finite-size charge corrections, 12 runs: 2 to 4 s each on 4 vCPUs (Intel Xeon), summing to 31 s.", "Its runs, timed or not, include those on the perfect crystal, and the semilocal search for the defect's structures."]}}